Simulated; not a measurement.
{"formula": "Ga2GeO4", "space_group": "Ama2", "property": "surface energy and band edges", "of": {"face": "(1 0 0)", "termination": "half a plane of GeO, with O at 1.42 Å beneath it as cut"}, "method": {"name": "r²SCAN on a slab, with HSE06 for the band edges that are marked so", "program": "dft", "known_error": "In our tests on ten faces, ionisation energies were on average 0.4 eV off in HSE06 and 0.8 in r²SCAN, and up to 1.1 and 1.7 too low (MgO), and seven faces' affinities 0.3 and 0.4 eV off on average, and up to 0.9 and 1.2; the surface energy is untested."}, "notes": ["The band edges are the crystal's own, and leave out the face's states in the gap.", "The cut leaves half of one plane on each side, and a face that ends in a whole plane can have very different values.", "The cut breaks 4.0 Ga–O (1.89 Å) and 4.0 Ge–O (1.98 Å) bonds per nm², for the two new faces together.", "The slab is bare and stoichiometric. A learned potential (PET-OMat) chose its cut and starting positions, from which r²SCAN relaxed it, with its middle held. A reconstruction may have been missed.", "The remaining notes are on the crystal's structure and ground state.", "The gap in r²SCAN is typically 20 to 30% too narrow, by our tests."], "structure": {"cell": {"a": 8.284, "b": 9.78, "c": 5.077}, "sites": [["Ga", "8c", 0.0505, 0.1667, 0], ["Ge", "4b", 0.25, 0.0807, 0.4879], ["O", "4a", 0, 0, 0.1148], ["O", "4b", 0.25, 0.1902, 0.1768], ["O", "8c", 0.0786, 0.1971, 0.6438]], "relaxed_in": "r²SCAN", "starting_structure": "a guess, made by putting other elements into another crystal's structure, and relaxing or resizing it with learned potentials", "slab": {"atoms": 84, "thickness_A": 24.9, "surface_cell": {"a": 5.08, "b": 9.78, "gamma": 90.0}}}, "values": {"surface_energy_J_per_m2": 0.67, "ionisation_energy_eV": 7.09, "electron_affinity_eV": 3.22, "ionisation_energy_hse06_eV": 7.52, "electron_affinity_hse06_eV": 2.87, "gap_at_face_eV": 3.46, "filled_surface_states_above_valence_top_eV": 0.11, "empty_surface_states_below_conduction_bottom_eV": 0.29, "tensile_surface_stress_averaged_over_directions_N_per_m": 0.3, "outer_atoms_move_out_from_slab_middle_A": {"Ge": -0.32, "O": -0.05}}, "ground_state": {"method": "r²SCAN", "program": "dft", "energy_above_hull_meV_per_atom": 124, "magnetic_order": "none"}, "notes_on_the_results": {"notes": ["Another cut of this face gives 0.68 J/m², as the mean of its two sides."]}, "run_times": {"this_property": ["The learned potential PET-OMat, first guess at the structure, which DFT may not use (14 atoms): 11 s on 4 vCPUs (AMD EPYC).", "The learned potential PET-OMat, screening and relaxations of candidate slabs, 4 runs (at most 128 atoms): from 2.0 min (1 face) to 11 min (13 faces) on 16 vCPUs (AMD EPYC), summing to 22 min.", "r²SCAN single point, 23 runs: from 11 s (28 atoms, 16 k-points, cell with vacuum) to 9.8 min (140 atoms, 36 k-points, cell with vacuum) on 16 vCPUs (AMD EPYC), summing to 30 min.", "r²SCAN single point, 9 runs: from 8 s (14 atoms, 48 k-points) to 30 s (42 atoms, 6 k-points, cell with vacuum) on 4 vCPUs (AMD EPYC), summing to 2.7 min.", "r²SCAN relaxation in a fixed cell, 10 runs (cell with vacuum): from 20 s (28 atoms, 12 k-points, 6 steps) to 2.7 min (140 atoms, 4 k-points, 11 steps) on 16 vCPUs (AMD EPYC), summing to 9.1 min.", "r²SCAN single point with band energies, 5 runs (cell with vacuum): from 45 s (42 atoms, 16 k-points, bands at 38 k-points) to 3.2 min (140 atoms, 6 k-points, bands at 14 k-points) on 16 vCPUs (AMD EPYC), summing to 8.8 min.", "r²SCAN single point with band energies, 2 runs (14 atoms, bands at 1 k-point): 8 s (32 k-points) and 8 s (48 k-points) on 4 vCPUs (AMD EPYC).", "HSE06 single point with band energies (14 atoms, 32 k-points, bands at 2 k-points): 15 s on 16 vCPUs (AMD EPYC).", "HSE06 single point, 5 runs (cell with vacuum): from 30 s (28 atoms, 9 k-points) to 3.3 min (84 atoms, 4 k-points) on 16 vCPUs (AMD EPYC), summing to 7.2 min.", "Together these used 21 vCPU-hours.", "These runs were for 7 cuts of its faces together."]}}